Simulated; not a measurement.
{"formula": "Gd3Ru", "space_group": "Pnma", "property": "electric field gradients and quadrupole couplings", "method": {"name": "r²SCAN", "program": "dft", "known_error": "In our tests on 74 crystals, none a known magnet or with a U, 83 quadrupole couplings lay typically 10% from the measured ones, but small ones can be far off, and in four salts with nearly degenerate d orbitals Fe's Mössbauer splittings were mostly 1.6 to 3 times too large."}, "notes": ["The gradients are for atoms at rest. Vzz is the tensor's principal value of largest size. A coupling is the size of eQVzz/h, for the isotope's tabulated quadrupole moment Q (Stone, IAEA, INDC(NDS)-0833, 2021). A site's number counts its element's sites in the structure's order.", "Spin–orbit coupling is left out, which can move the gradients at and beside Gd. In our tests it moved some heavy elements' by next to nothing, and Bi's in Bi₂Se₃ by over half.", "The gradient at Gd1 and Gd2 is less sure than the known error says: in our tests on three metals, Gd's was 0.4 to 1.6 times the measured one.", "The gradients are those of the magnetic state, whose order, uneven filling of the orbitals or slight distortion can give a site a gradient or an asymmetry that the structure's symmetry forbids. Where it makes a site's atoms differ, the largest is given. An NQR line leaves out the hyperfine field of that order, which would split it.", "The remaining notes are on the crystal's structure and ground state.", "r²SCAN can give a metal moments that are too large, or that the real one lacks, and can choose the wrong order."], "caution": "Some of these results are doubtful; see the notes after them.", "values": {"sites": {"Gd1": {"Vzz_1e21_V_per_m2": 6.27, "asymmetry": 0.92, "Vzz_axis": "along b", "isotope": "155Gd", "quadrupole_coupling_size_MHz": 192, "highest_NQR_line_MHz": 109}, "Gd2": {"Vzz_1e21_V_per_m2": 7.99, "asymmetry": 0.77, "Vzz_axis": "at 81° to its shortest bond (to Ru)", "isotope": "155Gd", "quadrupole_coupling_size_MHz": 245, "highest_NQR_line_MHz": 134}, "Ru": {"Vzz_1e21_V_per_m2": 5.9, "asymmetry": 0.73, "isotope": "101Ru", "quadrupole_coupling_size_MHz": 65.6, "highest_NQR_line_MHz": 18.1}}}, "structure": {"cell": {"a": 7.227, "b": 9.575, "c": 6.329}, "sites": [["Gd", "4c", 0.0453, 0.25, 0.1429], ["Gd", "8d", 0.1716, 0.0671, 0.6701], ["Ru", "4c", 0.3801, 0.25, 0.9461]], "relaxed_in": "r²SCAN", "starting_structure": "a calculated one from the Open Quantum Materials Database"}, "ground_state": {"method": "r²SCAN", "program": "dft", "energy_above_hull_meV_per_atom": 0, "magnetic_order": "ferromagnetic", "kind_of_order_is_decided_in_this_method": false}, "notes_on_the_results": {"notes": ["At Ru, a coarser mesh of k-points may change the gradient by up to a quarter, or by 0.04 × 10²¹ V/m² where it is small.", "Where the asymmetry is near 1, Vzz's sign and axis say little.", "The remaining notes are on the crystal's structure and ground state.", "The magnetic order is undecided, since the lowest states are too close to rank with confidence."]}, "run_times": {"this_property": ["r²SCAN single point with electric field gradients, 2 runs (16 atoms, spin-polarised): 81 s (200 k-points) and 2.5 min (448 k-points) on 16 vCPUs (AMD EPYC)."]}}